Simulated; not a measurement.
{"material": "β-Al₀.₇₅In₀.₂₅GaO₃/β-Al₀.₂₅Ga₁.₇₅O₃ on β-Ga₂O₃(−201)", "family": "junctions of β-Ga₂O₃'s alloys", "design": {"substrate": "beta-Ga2O3", "face": "-201", "first": "beta-Al0.75In0.25GaO3", "second": "beta-Al0.25Ga1.75O3"}, "junction": "β-Al₀.₇₅In₀.₂₅GaO₃/β-Al₀.₂₅Ga₁.₇₅O₃ on β-Ga₂O₃(−201)", "structure": "β-gallia", "substrate": "β-Ga₂O₃", "face": "(−201)", "method": {"program": "dft", "version": "0.2.0 for most permittivities and relaxations of superlattices", "settings": "PAW at 520 eV. Each layer is relaxed in r²SCAN as a strained bulk crystal. Its band edges are those of a dielectric-dependent hybrid, which is PBE0 with its share of exact exchange set once to the inverse of the layer's electronic permittivity in r²SCAN. r²SCAN adds the shifts from a finer k-mesh and from spin–orbit coupling. The potentials at the atoms of an r²SCAN superlattice line up the two layers, whose middles are held while the interfaces relax, and the barriers are the mean of its two interfaces'."}, "check_against_measurements": {"summary": "The barrier for electrons was compared with 10 measured junctions of β-(Al,Ga)₂O₃ on β-Ga₂O₃ (Bhuiyan et al., 2020, 2021 and 2023; Wakabayashi et al., 2018), each a valence offset from photoemission plus measured gaps, with up to 52% Al, which was rounded to eighths. Its mean error was 0.07 eV in a value and 0.12 eV in a change between two junctions, but nine of the ten come from one laboratory and are uncertain by 0.15 to 0.2 eV, and four are on (100), which isn't offered here since its calculated value depends by up to 0.2 eV on where the alloy's cell is cut. The barrier for holes, on which the type of alignment rests, failed its check, and the face's effect, alloys with In or more Al, other substrates and the gaps are unchecked.", "properties": {"barrier for electrons": {"bar": "met", "least_change_taken_as_resolved": "0.2 eV"}}, "failed": {"barrier for holes": "an error in a change of 0.133 eV, against a bar of 0.06 and 0.125 for predicting no change"}}, "warnings": "An alloy is one small ordered cell, the interfaces are undoped, and the atoms don't vibrate. Whether a layer could be grown, or would relax its strain, separate or take another structure, is untested.", "definitions": "The barrier for electrons is the second layer's conduction edge less the first's, and that for holes is the first's valence edge less the second's. Of the four methods, the last is the result, and the only one that the check against measurements speaks of. The substrate only sets the lattice in the plane. Strain is positive under tension, against a lattice that in an alloy is interpolated linearly between calculated ones.", "barriers_from_the_first_layer_into_the_second_eV": {"r²SCAN": {"electrons": -0.363, "holes": 0.194}, "HSE06": {"electrons": -0.321, "holes": 0.187}, "dielectric-dependent hybrid": {"electrons": -0.373, "holes": 0.093}, "that hybrid with spin–orbit coupling": {"electrons": -0.373, "holes": 0.093}}, "calculated_alignment": "between straddling and staggered, as one barrier is under 0.1 eV", "layers": [{"material": "β-Al₀.₇₅In₀.₂₅GaO₃", "is_an_ordered_model_of_an_alloy": true, "strains_along_the_cell_vectors_in_the_plane_percent": [-0.35, 0.07], "principal_strains_in_the_plane_percent": [-0.35, 0.07], "strain_along_the_growth_percent": 0.08, "mean_bonds_A": {"In–O": 2.132, "Al–O": 1.95, "Ga–O in tetrahedra": 1.846}, "electronic_permittivity_r2scan": 3.5, "share_of_exact_exchange": 0.286, "orbitals_of_the_edges_r2scan": {"valence": {"O 2p": 0.982, "Ga 3d": 0.009}, "conduction": {"O 2s": 0.293, "O 2p": 0.071, "In 5s": 0.152, "Al 3s": 0.124, "Ga 4s": 0.344, "Ga 4p": 0.009}}, "gap_eV": {"r²SCAN": 3.323, "HSE06": 4.428, "dielectric-dependent hybrid": 5.526, "that hybrid with spin–orbit coupling": 5.527}, "structure_before_relaxing_A": {"symbols": ["O", "O", "O", "O", "O", "O", "O", "O", "O", "O", "O", "O", "In", "Al", "Al", "Al", "Ga", "Ga", "Ga", "Ga"], "cell": [[14.736743, 0.0, 0.0], [0.0, 3.039, 0.0], [3.422588, 0.0, 4.676211]], "positions": [[3.292158, 0.0, 1.014738], [10.66053, 1.5195, 1.014738], [13.05815, 0.0, 1.028766], [5.689778, 1.5195, 1.028766], [8.216411, 0.0, 1.239196], [15.584782, 1.5195, 1.239196], [9.942921, 0.0, 3.437015], [2.574549, 1.5195, 3.437015], [5.101181, 0.0, 3.647445], [12.469553, 1.5195, 3.647445], [14.867173, 0.0, 3.661473], [7.498801, 1.5195, 3.661473], [5.031028, 0.0, 0.028057], [12.3994, 1.5195, 0.028057], [13.128303, 0.0, 4.648154], [5.759931, 1.5195, 4.648154], [14.728133, 0.0, 1.800341], [7.359761, 1.5195, 1.800341], [3.431198, 0.0, 2.87587], [10.79957, 1.5195, 2.87587]]}, "structure_after_relaxing_A": {"symbols": ["O", "O", "O", "O", "O", "O", "O", "O", "O", "O", "O", "O", "In", "Al", "Al", "Al", "Ga", "Ga", "Ga", "Ga"], "cell": [[14.736743, 0.0, 0.0], [0.0, 3.039, 0.0], [3.466158, 0.0, 4.676155]], "positions": [[3.111278, 0.0, 1.039505], [10.739568, 1.5195, 0.947756], [13.016521, 0.0, 0.985783], [5.78249, 1.5195, 1.181574], [8.375839, 0.0, 1.210131], [15.530991, 1.5195, 1.225555], [10.169881, 0.0, 3.357777], [2.509757, 1.5195, 3.48436], [4.998786, 0.0, 3.752545], [12.622782, 1.5195, 3.706159], [14.904583, 0.0, 3.676283], [7.354487, 1.5195, 3.623778], [5.032727, 0.0, -0.010642], [12.382154, 1.5195, -0.012887], [13.26635, 0.0, 4.659876], [5.660214, 1.5195, 4.67245], [14.67696, 0.0, 1.803752], [7.489216, 1.5195, 1.767479], [3.36806, 0.0, 2.897434], [11.036377, 1.5195, 2.792878]]}}, {"material": "β-Al₀.₂₅Ga₁.₇₅O₃", "is_an_ordered_model_of_an_alloy": true, "strains_along_the_cell_vectors_in_the_plane_percent": [0.47, 0.53], "principal_strains_in_the_plane_percent": [0.47, 0.53], "strain_along_the_growth_percent": -0.39, "mean_bonds_A": {"Al–O": 1.949, "Ga–O": 1.999, "Ga–O in tetrahedra": 1.846}, "electronic_permittivity_r2scan": 3.67, "share_of_exact_exchange": 0.272, "orbitals_of_the_edges_r2scan": {"valence": {"O 2p": 0.984, "Ga 3d": 0.011}, "conduction": {"O 2s": 0.313, "O 2p": 0.026, "Al 3s": 0.04, "Ga 4s": 0.609, "Ga 4p": 0.011}}, "gap_eV": {"r²SCAN": 3.155, "HSE06": 4.294, "dielectric-dependent hybrid": 5.246, "that hybrid with spin–orbit coupling": 5.247}, "structure_before_relaxing_A": {"symbols": ["O", "O", "O", "O", "O", "O", "O", "O", "O", "O", "O", "O", "Al", "Ga", "Ga", "Ga", "Ga", "Ga", "Ga", "Ga"], "cell": [[14.736743, 0.0, 0.0], [0.0, 3.039, 0.0], [3.402257, 0.0, 4.657351]], "positions": [[3.287746, 0.0, 1.010645], [10.656118, 1.5195, 1.010645], [13.053677, 0.0, 1.024617], [5.685306, 1.5195, 1.024617], [8.211023, 0.0, 1.234198], [15.579395, 1.5195, 1.234198], [9.927978, 0.0, 3.423153], [2.559606, 1.5195, 3.423153], [5.085323, 0.0, 3.632734], [12.453695, 1.5195, 3.632734], [14.851254, 0.0, 3.646706], [7.482883, 1.5195, 3.646706], [5.030906, 0.0, 0.027944], [12.399278, 1.5195, 0.027944], [13.108094, 0.0, 4.629407], [5.739723, 1.5195, 4.629407], [14.720306, 0.0, 1.79308], [7.351934, 1.5195, 1.79308], [3.418695, 0.0, 2.864271], [10.787067, 1.5195, 2.864271]]}, "structure_after_relaxing_A": {"symbols": ["O", "O", "O", "O", "O", "O", "O", "O", "O", "O", "O", "O", "Al", "Ga", "Ga", "Ga", "Ga", "Ga", "Ga", "Ga"], "cell": [[14.736743, 0.0, 0.0], [0.0, 3.039, 0.0], [3.432962, 0.0, 4.652883]], "positions": [[3.368711, 0.0, 0.991434], [10.654506, 1.5195, 1.024085], [13.08203, 0.0, 1.016661], [5.683119, 1.5195, 0.95898], [8.193188, -0.0, 1.232656], [15.615507, 1.5195, 1.220274], [9.892253, -0.0, 3.465422], [2.59702, 1.5195, 3.422], [5.134823, 0.0, 3.61963], [12.437249, 1.5195, 3.636368], [14.863628, -0.0, 3.646356], [7.541167, 1.5195, 3.656634], [5.032664, 0.0, 0.010195], [12.402279, 1.5195, 0.020639], [13.109894, -0.0, 4.644942], [5.801501, 1.5195, 4.635885], [14.74413, 0.0, 1.785835], [7.320147, 1.5195, 1.794078], [3.464988, 0.0, 2.856293], [10.758251, 1.5195, 2.89046]]}}], "superlattice": {"thicknesses_A": {"β-Al₀.₂₅Ga₁.₇₅O₃": 14.0, "β-Al₀.₇₅In₀.₂₅GaO₃": 14.0}, "atoms_held": [1, 4, 7, 10, 13, 16, 19, 22, 25, 28, 31, 34, 37, 40, 43, 46, 49, 52, 55, 58, 61, 64, 67, 70, 73, 76, 79, 82, 85, 88, 91, 94, 97, 100, 103, 106, 109, 112, 115, 118], "structure_before_relaxing_A": {"symbols": ["O", "O", "O", "O", "O", "O", "O", "O", "O", "O", "O", "O", "O", "O", "O", "O", "O", "O", "O", "O", "O", "O", "O", "O", "O", "O", "O", "O", "O", "O", "O", "O", "O", "O", "O", "O", "Al", "Al", "Al", "Ga", "Ga", "Ga", "Ga", "Ga", "Ga", "Ga", "Ga", "Ga", "Ga", "Ga", "Ga", "Ga", "Ga", "Ga", "Ga", "Ga", "Ga", "Ga", "Ga", "Ga", "O", "O", "O", "O", "O", "O", "O", "O", "O", "O", "O", "O", "O", "O", "O", "O", "O", "O", "O", "O", "O", "O", "O", "O", "O", "O", "O", "O", "O", "O", "O", "O", "O", "O", "O", "O", "In", "In", "In", "Al", "Al", "Al", "Al", "Al", "Al", "Al", "Al", "Al", "Ga", "Ga", "Ga", "Ga", "Ga", "Ga", "Ga", "Ga", "Ga", "Ga", "Ga", "Ga"], "cell": [[14.736743, 0.0, 0.0], [0.0, 3.039, 0.0], [5.960617, 0.0, 27.987114]], "positions": [[3.368711, 0.0, 0.991434], [6.801673, 0.0, 5.644317], [10.234635, 0.0, 10.2972], [10.654506, 1.5195, 1.024085], [14.087468, 1.5195, 5.676968], [2.783687, 1.5195, 10.329851], [13.08203, 0.0, 1.016661], [1.778249, 0.0, 5.669544], [5.211211, 0.0, 10.322427], [5.683119, 1.5195, 0.95898], [9.116081, 1.5195, 5.611863], [12.549043, 1.5195, 10.264746], [8.193188, 0.0, 1.232656], [11.62615, 0.0, 5.885539], [15.059112, 0.0, 10.538422], [0.878764, 1.5195, 1.220274], [4.311726, 1.5195, 5.873157], [7.744688, 1.5195, 10.52604], [9.892253, 0.0, 3.465422], [13.325215, 0.0, 8.118305], [16.758177, 0.0, 12.771188], [2.59702, 1.5195, 3.422], [6.029982, 1.5195, 8.074883], [9.462944, 1.5195, 12.727766], [5.134823, 0.0, 3.61963], [8.567785, 0.0, 8.272513], [12.000747, 0.0, 12.925396], [12.437249, 1.5195, 3.636368], [15.870211, 1.5195, 8.289251], [4.56643, 1.5195, 12.942134], [14.863628, 0.0, 3.646356], [3.559847, 0.0, 8.299239], [6.992809, 0.0, 12.952122], [7.541167, 1.5195, 3.656634], [10.974129, 1.5195, 8.309517], [14.407091, 1.5195, 12.9624], [5.032664, 0.0, 0.010195], [8.465626, 0.0, 4.663078], [11.898588, 0.0, 9.315961], [12.402279, 1.5195, 0.020639], [1.098498, 1.5195, 4.673522], [4.53146, 1.5195, 9.326405], [13.109894, 0.0, 4.644942], [16.542856, 0.0, 9.297825], [5.239075, 0.0, 13.950708], [5.801501, 1.5195, 4.635885], [9.234463, 1.5195, 9.288768], [12.667425, 1.5195, 13.941651], [14.74413, 0.0, 1.785835], [3.440349, 0.0, 6.438718], [6.873311, 0.0, 11.091601], [7.320147, 1.5195, 1.794078], [10.753109, 1.5195, 6.446961], [14.186071, 1.5195, 11.099844], [3.464988, 0.0, 2.856293], [6.89795, 0.0, 7.509176], [10.330912, 0.0, 12.162059], [10.758251, 1.5195, 2.89046], [14.191213, 1.5195, 7.543343], [2.887432, 1.5195, 12.196226], [13.410163, 0.0, 14.998154], [16.876321, 0.0, 19.674309], [5.605736, 0.0, 24.350464], [6.30171, 1.5195, 14.906405], [9.767868, 1.5195, 19.58256], [13.234026, 1.5195, 24.258715], [8.578663, 0.0, 14.944432], [12.044821, 0.0, 19.620587], [15.510979, 0.0, 24.296742], [16.081375, 1.5195, 15.140223], [4.81079, 1.5195, 19.816378], [8.276948, 1.5195, 24.492533], [3.937981, 0.0, 15.16878], [7.404139, 0.0, 19.844935], [10.870297, 0.0, 24.52109], [11.093133, 1.5195, 15.184204], [14.559291, 1.5195, 19.860359], [18.025449, 1.5195, 24.536514], [5.732023, 0.0, 17.316426], [9.198181, 0.0, 21.992581], [12.664339, 0.0, 26.668736], [12.808642, 1.5195, 17.443009], [16.2748, 1.5195, 22.119164], [19.740958, 1.5195, 26.795319], [15.297671, 0.0, 17.711194], [18.763829, 0.0, 22.387349], [7.493244, 0.0, 27.063504], [8.184924, 1.5195, 17.664808], [11.651082, 1.5195, 22.340963], [15.11724, 1.5195, 27.017118], [10.466725, 0.0, 17.634932], [13.932883, 0.0, 22.311087], [17.399041, 0.0, 26.987242], [17.653372, 1.5195, 17.582427], [6.382787, 1.5195, 22.258582], [9.848945, 1.5195, 26.934737], [15.331612, 0.0, 13.948007], [4.061027, 0.0, 18.624162], [7.527185, 0.0, 23.300317], [7.944296, 1.5195, 13.945762], [11.410454, 1.5195, 18.621917], [14.876612, 1.5195, 23.298072], [8.828492, 0.0, 18.618525], [12.29465, 0.0, 23.29468], [15.760808, 0.0, 27.970835], [15.959099, 1.5195, 18.631099], [19.425257, 1.5195, 23.307254], [8.154672, 1.5195, 27.983409], [10.239102, 0.0, 15.762401], [13.70526, 0.0, 20.438556], [17.171418, 0.0, 25.114711], [17.788101, 1.5195, 15.726128], [6.517516, 1.5195, 20.402283], [9.983674, 1.5195, 25.078438], [13.666945, 0.0, 16.856083], [17.133103, 0.0, 21.532238], [5.862518, 0.0, 26.208393], [6.598519, 1.5195, 16.751527], [10.064677, 1.5195, 21.427682], [13.530835, 1.5195, 26.103837]]}, "structure_after_relaxing_A": {"symbols": ["O", "O", "O", "O", "O", "O", "O", "O", "O", "O", "O", "O", "O", "O", "O", "O", "O", "O", "O", "O", "O", "O", "O", "O", "O", "O", "O", "O", "O", "O", "O", "O", "O", "O", "O", "O", "Al", "Al", "Al", "Ga", "Ga", "Ga", "Ga", "Ga", "Ga", "Ga", "Ga", "Ga", "Ga", "Ga", "Ga", "Ga", "Ga", "Ga", "Ga", "Ga", "Ga", "Ga", "Ga", "Ga", "O", "O", "O", "O", "O", "O", "O", "O", "O", "O", "O", "O", "O", "O", "O", "O", "O", "O", "O", "O", "O", "O", "O", "O", "O", "O", "O", "O", "O", "O", "O", "O", "O", "O", "O", "O", "In", "In", "In", "Al", "Al", "Al", "Al", "Al", "Al", "Al", "Al", "Al", "Ga", "Ga", "Ga", "Ga", "Ga", "Ga", "Ga", "Ga", "Ga", "Ga", "Ga", "Ga"], "cell": [[14.736743, 0.0, 0.0], [0.0, 3.039, 0.0], [5.960617, 0.0, 27.987114]], "positions": [[3.32634, 0.0, 0.947244], [6.801673, 0.0, 5.644317], [10.216079, -0.0, 10.299591], [10.594986, 1.5195, 1.003193], [14.087468, 1.5195, 5.676968], [2.804284, 1.5195, 10.278427], [13.0628, -0.0, 1.021407], [1.778249, 0.0, 5.669544], [5.194803, -0.0, 10.339839], [5.696687, 1.5195, 0.950201], [9.116081, 1.5195, 5.611863], [12.521017, 1.5195, 10.237312], [8.234725, 0.0, 1.188594], [11.62615, 0.0, 5.885539], [15.075102, -0.0, 10.560249], [0.919398, 1.5195, 1.188338], [4.311726, 1.5195, 5.873157], [7.729238, 1.5195, 10.506058], [9.886692, 0.0, 3.461754], [13.325215, 0.0, 8.118305], [17.013825, 0.0, 12.681241], [2.596311, 1.5195, 3.41634], [6.029982, 1.5195, 8.074883], [9.395972, 1.5195, 12.739539], [5.114818, 0.0, 3.607591], [8.567785, 0.0, 8.272513], [11.886638, -0.0, 12.96818], [12.419249, 1.5195, 3.634448], [15.870211, 1.5195, 8.289251], [4.734095, 1.5195, 12.934028], [14.86049, 0.0, 3.625735], [3.559847, 0.0, 8.299239], [7.100406, 0.0, 12.945538], [7.537769, 1.5195, 3.637854], [10.974129, 1.5195, 8.309517], [14.211677, 1.5195, 12.886003], [5.023213, -0.0, 0.010731], [8.465626, 0.0, 4.663078], [11.877277, 0.0, 9.294769], [12.356166, 1.5195, 0.023152], [1.098498, 1.5195, 4.673522], [4.536199, 1.5195, 9.292079], [13.107612, 0.0, 4.623506], [16.542856, 0.0, 9.297825], [5.367661, 0.0, 13.95645], [5.790326, 1.5195, 4.610423], [9.234463, 1.5195, 9.288768], [12.518155, 1.5195, 13.993838], [14.762463, 0.0, 1.744258], [3.440349, 0.0, 6.438718], [6.87152, -0.0, 11.095087], [7.355019, 1.5195, 1.761688], [10.753109, 1.5195, 6.446961], [14.152279, 1.5195, 11.034414], [3.445753, 0.0, 2.817712], [6.89795, 0.0, 7.509176], [10.256364, -0.0, 12.164615], [10.745307, 1.5195, 2.869581], [14.191213, 1.5195, 7.543343], [3.108834, 1.5195, 12.102358], [13.44856, -0.0, 15.045854], [16.876321, 0.0, 19.674309], [5.625599, 0.0, 24.349811], [6.363306, 1.5195, 14.92749], [9.767868, 1.5195, 19.58256], [13.218415, 1.5195, 24.309], [8.606855, 0.0, 14.933035], [12.044821, 0.0, 19.620587], [15.526163, 0.0, 24.278395], [16.042439, 1.5195, 15.151174], [4.81079, 1.5195, 19.816378], [8.309359, 1.5195, 24.522651], [3.888948, -0.0, 15.220766], [7.404139, 0.0, 19.844935], [10.862812, 0.0, 24.501012], [11.055474, 1.5195, 15.224941], [14.559291, 1.5195, 19.860359], [18.03885, 1.5195, 24.555427], [5.7365, -0.0, 17.321945], [9.198181, 0.0, 21.992581], [12.41581, -0.0, 26.767554], [12.810074, 1.5195, 17.451686], [16.2748, 1.5195, 22.119164], [19.810656, 1.5195, 26.784327], [15.315006, -0.0, 17.726504], [18.763829, 0.0, 22.387349], [7.60515, 0.0, 27.031157], [8.202155, 1.5195, 17.664736], [11.651082, 1.5195, 22.340963], [14.95948, 1.5195, 27.02668], [10.470943, -0.0, 17.656619], [13.932883, 0.0, 22.311087], [17.286845, -0.0, 26.994643], [17.644696, 1.5195, 17.604827], [6.382787, 1.5195, 22.258582], [10.033591, 1.5195, 27.004247], [15.327541, 0.0, 13.934427], [4.061027, 0.0, 18.624162], [7.547285, -0.0, 23.321303], [7.996778, 1.5195, 13.94271], [11.410454, 1.5195, 18.621917], [14.880746, 1.5195, 23.330002], [8.833759, -0.0, 18.639418], [12.29465, 0.0, 23.29468], [15.626817, -0.0, 27.973278], [15.969519, 1.5195, 18.655145], [19.425257, 1.5195, 23.307254], [8.303387, 1.5195, 27.93184], [10.221138, -0.0, 15.806667], [13.70526, 0.0, 20.438556], [17.168161, -0.0, 25.114443], [17.7354, 1.5195, 15.756212], [6.517516, 1.5195, 20.402283], [10.023717, 1.5195, 25.133434], [13.686353, -0.0, 16.896985], [17.133103, 0.0, 21.532238], [5.937617, 0.0, 26.205902], [6.607688, 1.5195, 16.774321], [10.064677, 1.5195, 21.427682], [13.318202, 1.5195, 26.196528]]}}, "run_times": ["r²SCAN relaxation of a strained layer in the DFT code, 2 runs (20 atoms): 32 to 77 s each on 16 vCPUs (AMD EPYC).", "r²SCAN bands and permittivity of a strained layer in the DFT code, 2 runs (20 atoms): 239 to 299 s each on 16 vCPUs (AMD EPYC).", "r²SCAN, HSE06, dielectric-dependent hybrid and spin–orbit levels of a strained layer in the DFT code, 2 runs (20 atoms): 39 to 43 s each on 16 vCPUs (AMD EPYC).", "r²SCAN relaxation of the superlattice (120 atoms): 86 s on 16 vCPUs (AMD EPYC)."]}